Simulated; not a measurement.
{"formula": "V3Pd", "space_group": "Cmmm", "property": "magnetic ground state among collinear orders", "method": {"name": "r²SCAN", "program": "dft", "known_error": "On metals of V to Ni other than oxides and halides in our tests, it told rightly whether a magnet has a net moment or is an antiferromagnet in 82 of 96, made strong magnets' net moments 14% too large on average, and gave moments to 13 of 22 that have no magnetic order. Its competing phases and elements may have used any of our builds. Put on one zero, their energies agreed within 0.13 meV per atom in nine of ten, but about one magnetic run in fifty ended in another state."}, "notes": ["The moments are spins alone, and a site's is that within a sphere whose radius is about 0.4 of its atom's shortest bond.", "A label such as V2 counts that element's sites, in the structure's order.", "Plain r²SCAN's moments in the antiferromagnetic metals that we tested were about right where the measured ones are large, but 1 to 2 μB too high where those are about 2 μB or less. Plain r²SCAN also gives moments, small or large, to many metals that have no magnetic order."], "caution": "Some of these results are doubtful; see the notes after them.", "structure": {"cell": {"a": 3.107, "b": 4.292, "c": 8.265}, "sites": [["V", "2a", 0, 0, 0], ["V", "4l", 0, 0.5, 0.2416], ["Pd", "2d", 0, 0, 0.5]], "relaxed_in": "r²SCAN", "starting_structure": "a guess, made by putting other elements into another crystal's structure, and relaxing or resizing it with learned potentials"}, "values": {"magnetic_order": "antiferromagnetic", "kind_of_order_is_decided_in_this_method": false, "net_moment_μB_per_formula_unit": 0.0, "site_moments_μB": {"V2": [0.83, -0.83]}, "list_of_orders": [{"order": "the ground state's order (spins opposed in half of the V2–V2 pairs at 2.64 Å and all at 4.29 Å)", "energy_meV_per_magnetic_atom": -0.3}, {"order": "spins opposed in half of the V2–V2 pairs at 2.64 Å and 2/3 at 4.29 Å (0.4 μB on V)", "energy_meV_per_magnetic_atom": -0.2}, {"order": "no moments", "energy_meV_per_magnetic_atom": 0}]}, "ground_state": {"method": "r²SCAN", "program": "dft", "energy_above_hull_meV_per_atom": 46}, "notes_on_the_results": {"notes": ["By their coarse meshes of k-points, the list's energies can be several meV off.", "Another structure of this formula, a measured one (COD 1523039) in space group Pm-3n, lies 42 meV per atom below the crystal.", "The magnetic order is undecided, since the lowest states are too close to rank with confidence. The values are for one of them. Spins are opposed in half of the V2–V2 pairs at 2.65 Å and in all at 3.11 Å. The spins form (111) layers 1.2 Å apart, two up and two down. Only some starts reach its moments, and DFT often gives such a metal moments that the real one lacks, so this one's may not be real.", "This is the lowest state found from 15 collinear starts. The list's distances and energies, per magnetic atom, are from rougher runs with fewer k-points, on the structure relaxed from parallel spins. With the two compared states relaxed and with the full k-points, this state lies 3.1 meV per magnetic atom below the state without moments. The atoms that count as magnetic here are 2/3 of the V.", "In its magnetic order, a distortion strains the crystal by up to 0.4%, which is averaged out in the structure that is given."]}}